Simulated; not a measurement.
{"formula": "SrCaAl4O8", "space_group": "Imm2", "property": "Raman spectrum", "method": {"name": "harmonic modes at Γ, from force constants, Born charges and Raman tensors by perturbation theory in r²SCAN, with Placzek's formula for a powder's areas at 532 nm and 300 K, off resonance", "program": "The DFT code, with our own scripts for the modes, their symmetries and their areas", "known_error": "In our tests on 40 insulators, half of 110 measured Raman lines were met within 1.4%, and nine in ten within 7%; the line of largest area was the one that is measured strongest in 8 of 10 crystals (whose spectra we took from memory), and no efficiency was set against a measured one."}, "notes": ["Strongest means of largest area. Widths aren't calculated, and a narrow line may stand taller.", "Only a few kinds of bond are examined in naming a mode's motion, so it may also stretch others.", "Stability away from Γ wasn't calculated.", "The remaining notes are on the crystal's structure and ground state.", "The gap in r²SCAN is typically 20 to 30% too narrow, by our tests."], "values": {"lines_allowed_by_symmetry": 39, "strongest_line_cm-1": 502, "strongest_line_percent_of_area": 36, "strongest_line_efficiency_1e-9_per_cm_per_sr": 22, "total_efficiency_1e-9_per_cm_per_sr": 61, "lines": [{"frequency_cm-1": 88, "symmetry": "B2", "area_percent_of_strongest": 2, "kinetic_energy_and_motion": "Sr 67%, O 20%"}, {"frequency_cm-1": 104, "symmetry": "A1", "area_percent_of_strongest": 5, "kinetic_energy_and_motion": "Sr 75%"}, {"frequency_cm-1": 107, "symmetry": "B1", "area_percent_of_strongest": 2, "kinetic_energy_and_motion": "Sr 71%, O 19%"}, {"frequency_cm-1": 160, "symmetry": "B1", "area_percent_of_strongest": 9, "kinetic_energy_and_motion": "Ca 50%, O 44%"}, {"frequency_cm-1": 167, "symmetry": "A1", "area_percent_of_strongest": 7, "kinetic_energy_and_motion": "O 70%, Ca 23%"}, {"frequency_cm-1": 174, "symmetry": "B2", "area_percent_of_strongest": 3, "kinetic_energy_and_motion": "O 79%"}, {"frequency_cm-1": 205, "symmetry": "B2", "area_percent_of_strongest": 2, "kinetic_energy_and_motion": "O 53%, Ca 42%"}, {"frequency_cm-1": 220, "symmetry": "A2", "area_percent_of_strongest": 3, "kinetic_energy_and_motion": "Al 55%, O 45%"}, {"frequency_cm-1": 231, "symmetry": "A1", "area_percent_of_strongest": 4, "kinetic_energy_and_motion": "O 67%, Ca 29%"}, {"frequency_cm-1": 235, "symmetry": "B1", "area_percent_of_strongest": 1, "kinetic_energy_and_motion": "O 62%, Ca 25%"}, {"frequency_cm-1": 245, "symmetry": "A2", "area_percent_of_strongest": 6, "kinetic_energy_and_motion": "O 71%, Al 29%"}, {"frequency_cm-1": 270, "symmetry": "A2", "area_percent_of_strongest": 2, "kinetic_energy_and_motion": "Al 51%, O 49%"}, {"frequency_cm-1": 270, "symmetry": "B2", "area_percent_of_strongest": 2, "kinetic_energy_and_motion": "O 46%, Ca 34%, Al 20%"}, {"frequency_cm-1": 289, "symmetry": "A1", "area_percent_of_strongest": 3, "kinetic_energy_and_motion": "O 61%, Ca 32%"}, {"frequency_cm-1": 322, "symmetry": "B1", "area_percent_of_strongest": "<1", "kinetic_energy_and_motion": "O 57%, Al 33%"}, {"frequency_cm-1": 325, "symmetry": "A2", "area_percent_of_strongest": 16, "kinetic_energy_and_motion": "Al 60%, O 40%"}, {"frequency_cm-1": 360, "symmetry": "A1", "area_percent_of_strongest": 17, "kinetic_energy_and_motion": "O 81%, Al 18%"}, {"frequency_cm-1": 372, "symmetry": "B2", "area_percent_of_strongest": "<1", "kinetic_energy_and_motion": "O 71%, Al 29%"}, {"frequency_cm-1": 379, "symmetry": "A1", "area_percent_of_strongest": 11, "kinetic_energy_and_motion": "O 80%, Al 19%"}, {"frequency_cm-1": 383, "symmetry": "B1", "area_percent_of_strongest": 10, "kinetic_energy_and_motion": "O 72%, Al 22%"}, {"frequency_cm-1": 450, "symmetry": "B1", "area_percent_of_strongest": 2, "kinetic_energy_and_motion": "O 54%, Al 45%"}, {"frequency_cm-1": 460, "symmetry": "B2", "area_percent_of_strongest": 7, "kinetic_energy_and_motion": "O 63%, Al 34%"}, {"frequency_cm-1": 472, "symmetry": "A1", "area_percent_of_strongest": 32, "kinetic_energy_and_motion": "O 65%, Al 35%"}, {"frequency_cm-1": 502, "symmetry": "A1", "area_percent_of_strongest": 100, "kinetic_energy_and_motion": "O 79%, Al 21%"}, {"frequency_cm-1": 551, "symmetry": "A2", "area_percent_of_strongest": 5, "kinetic_energy_and_motion": "O 75%, Al 25%; stretches Al–O"}, {"frequency_cm-1": 586, "symmetry": "B2", "area_percent_of_strongest": 2, "kinetic_energy_and_motion": "Al 60%, O 40%"}, {"frequency_cm-1": 624, "symmetry": "A1", "area_percent_of_strongest": 5, "kinetic_energy_and_motion": "Al 64%, O 36%; stretches Al–O"}, {"frequency_cm-1": 634, "symmetry": "B1", "area_percent_of_strongest": 2, "kinetic_energy_and_motion": "O 59%, Al 41%; stretches Al–O"}, {"frequency_cm-1": 673, "symmetry": "B2", "area_percent_of_strongest": "<1", "kinetic_energy_and_motion": "Al 57%, O 43%; stretches Al–O"}, {"frequency_cm-1": 684, "symmetry": "A1", "area_percent_of_strongest": "<1", "kinetic_energy_and_motion": "Al 58%, O 42%; stretches Al–O"}, {"frequency_cm-1": 691, "symmetry": "B1", "area_percent_of_strongest": "<1", "kinetic_energy_and_motion": "Al 53%, O 47%; stretches Al–O"}, {"frequency_cm-1": 782, "symmetry": "B2", "area_percent_of_strongest": "<1", "kinetic_energy_and_motion": "O 79%, Al 21%; stretches Al–O"}, {"frequency_cm-1": 785, "symmetry": "A2", "area_percent_of_strongest": "<1", "kinetic_energy_and_motion": "O 72%, Al 28%; stretches Al–O"}, {"frequency_cm-1": 786, "symmetry": "B2", "area_percent_of_strongest": 2, "kinetic_energy_and_motion": "O 71%, Al 29%; stretches Al–O"}, {"frequency_cm-1": 801, "symmetry": "A1", "area_percent_of_strongest": 6, "kinetic_energy_and_motion": "O 71%, Al 29%; stretches Al–O"}, {"frequency_cm-1": 801, "symmetry": "A2", "area_percent_of_strongest": 7, "kinetic_energy_and_motion": "O 67%, Al 33%; stretches Al–O"}, {"frequency_cm-1": 802, "symmetry": "B1", "area_percent_of_strongest": 2, "kinetic_energy_and_motion": "O 68%, Al 32%; stretches Al–O"}, {"frequency_cm-1": 906, "symmetry": "B1", "area_percent_of_strongest": "<1", "kinetic_energy_and_motion": "O 81%, Al 19%; stretches Al–O"}, {"frequency_cm-1": 916, "symmetry": "A2", "area_percent_of_strongest": "<1", "kinetic_energy_and_motion": "O 81%, Al 19%; stretches Al–O"}], "optical_modes_by_where_symmetry_allows_them": {"Raman": "8A2", "Raman and infrared": "11A1 + 10B1 + 10B2"}, "mean_electronic_permittivity": 2.84}, "structure": {"cell": {"a": 7.99, "b": 8.928, "c": 4.985}, "sites": [["Sr", "2a", 0, 0, 0], ["Ca", "2b", 0, 0.5, 0.4485], ["Al", "8e", 0.2084, 0.3336, 0.9738], ["O", "4c", 0.1969, 0, 0.5865], ["O", "4d", 0, 0.3309, 0.0776], ["O", "8e", 0.2127, 0.3308, 0.6204]], "relaxed_in": "r²SCAN", "starting_structure": "a calculated one, made by putting other elements into a structure from the Materials Project or the Crystallography Open Database and relaxing it with the learned potential PET-OMat"}, "ground_state": {"method": "r²SCAN", "program": "dft", "energy_above_hull_meV_per_atom": 7, "magnetic_order": "none"}, "notes_on_the_results": {"notes": ["In the vibration at 502 cm⁻¹, with the largest move of an atom taken as 0.1 Å, the first-order changes of length include +0.02 to +0.04 Å for Al–O (1.74 to 1.76 Å long), −0.10 to −0.08 Å for Ca–O (2.39 to 2.43 Å long, and changing most at 2.43) and −0.03 to +0.08 Å for Sr–O (2.59 to 2.98 Å long, and changing most at 2.98).", "For the three strongest lines, the sites with at least 15% of the kinetic energy are: O3 (54%), O2 (21%) and Al (21%) in the A1 line at 502 cm⁻¹; Al (35%), O1 (34%) and O2 (24%) in the A1 line at 472 cm⁻¹; O3 (32%), O1 (25%), O2 (24%) and Al (18%) in the A1 line at 360 cm⁻¹. An element's sites are numbered in the structure's order.", "Polar modes are given at their transverse frequencies, with only the Raman area that is scattered within about 15 cm⁻¹ of those. Their longitudinal and oblique waves scatter at other frequencies, up to 975 cm⁻¹, and are left out of the lines, the total and the shares."]}, "run_times": {"this_property": ["r²SCAN DFPT Γ-point phonons, permittivity and Born charges with their ground state (14 atoms, 72 k-points, further k-points of its own for the field's response): 14 s on 16 vCPUs (AMD EPYC).", "r²SCAN DFPT Raman tensors and χ⁽²⁾ with their ground state (14 atoms, 24 k-points, 81-point k-mesh for the density and further k-points of its own for the field's response): 23 s on 16 vCPUs (AMD EPYC).", "Together these used 9.9 vCPU-minutes."]}}